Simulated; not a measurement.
{"formula": "Ca2Pd3AuSb4", "space_group": "P-4m2", "property": "electric field gradients and quadrupole couplings", "method": {"name": "r²SCAN", "program": "our DFT code", "known_error": "These runs use's own PAW data, which differ from the ground state's."}, "notes": ["The gradients are for atoms at rest. Vzz is the tensor's principal value of largest size. A coupling is the size of eQVzz/h, for the isotope's tabulated quadrupole moment Q (Stone, IAEA, INDC(NDS)-0833, 2021). A site's number counts its element's sites in the structure's order.", "Spin–orbit coupling is left out, which can move the gradients at and beside Au and Sb. In our tests it moved some heavy elements' by next to nothing, and Bi's in Bi₂Se₃ by over half."], "structure": {"cell": {"a": 4.565, "c": 11.078}, "sites": [["Ca", "2g", 0, 0.5, 0.2365], ["Pd", "1a", 0, 0, 0], ["Pd", "2g", 0, 0.5, 0.6296], ["Au", "1b", 0.5, 0.5, 0], ["Sb", "1c", 0.5, 0.5, 0.5], ["Sb", "1d", 0, 0, 0.5], ["Sb", "2g", 0, 0.5, 0.863]], "relaxed_in": "r²SCAN", "starting_structure": "a calculated one from the Alexandria database"}, "values": {"sites": {"Ca": {"Vzz_1e21_V_per_m2": 0.64, "asymmetry": 0.45, "isotope": "43Ca", "quadrupole_coupling_size_MHz": 0.633, "highest_NQR_line_MHz": 0.133}, "Pd1": {"Vzz_1e21_V_per_m2": null}, "Pd2": {"Vzz_1e21_V_per_m2": -3.29, "asymmetry": 0.19, "isotope": "105Pd", "quadrupole_coupling_size_MHz": 52.5, "highest_NQR_line_MHz": 15.6}, "Au": {"Vzz_1e21_V_per_m2": -3.73, "asymmetry": 0.0, "Vzz_axis": "along c", "isotope": "197Au", "quadrupole_coupling_size_MHz": 49.3, "highest_NQR_line_MHz": 24.6}, "Sb1": {"Vzz_1e21_V_per_m2": -18.1, "asymmetry": 0.0, "isotope": "121Sb", "quadrupole_coupling_size_MHz": 237, "highest_NQR_line_MHz": 71.1}, "Sb2": {"Vzz_1e21_V_per_m2": -18.2, "asymmetry": 0.0, "isotope": "121Sb", "quadrupole_coupling_size_MHz": 239, "highest_NQR_line_MHz": 71.8}, "Sb3": {"Vzz_1e21_V_per_m2": 6.73, "asymmetry": 0.05, "isotope": "121Sb", "quadrupole_coupling_size_MHz": 88.4, "highest_NQR_line_MHz": 26.5}}}, "ground_state": {"method": "r²SCAN", "program": "our DFT code", "energy_above_hull_meV_per_atom": 67, "magnetic_order": "none"}, "notes_on_the_results": {"notes": ["In 10²¹ V/m², Vzz comes out as −0.47 (asymmetry 0.00) at Pd1. That isn't given as a value, since it changes much with the k-points.", "By Löwdin's projections in our DFT code, Au's d orbitals hold 9.68 electrons, and dxy + dx²−y² − (dxz + dyz)/2 − dz² is +0.02, with z along the axis of Vzz. These counts move charge from anions to cations, so they compare only between sites with like neighbours, and to about 0.03 electron. A positive imbalance makes Vzz more positive, but uneven p orbitals, which aren't counted, often outweigh it.", "The gradient at Pd2 is what is left of large parts that cancel. In our repeats of gradients over 0.3 × 10²¹ V/m² that passed our other checks, our DFT code's and VASP's sizes differed by over a quarter at 3 of 36 sites of Pd.", "The gradient at Au is less sure than the known error says. Those of linear gold(I) were 11 to 38% too small, and those of square-planar gold(III) up to 1.9 mm/s off, most of all where the measured one is near zero.", "At Ca, Pd2, Sb1, Sb2 and Sb3, a coarser mesh of k-points may change the gradient by up to a quarter, or by 0.04 × 10²¹ V/m² where it is small."]}, "run_times": {"this_property": ["Our DFT code, r²SCAN single point with electric field gradients (10 atoms, 1,620 k-points): 4.8 min on 4 vCPUs (Intel Xeon).", "Our DFT code, r²SCAN single point with electric field gradients on a coarser k-mesh as a check (10 atoms, 784 k-points): 68 s on 4 vCPUs (Intel Xeon).", "Our DFT code, r²SCAN single point (10 atoms, 384 k-points): 61 s on 4 vCPUs (AMD EPYC).", "Together these used 28 vCPU-minutes."]}}